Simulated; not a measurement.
{"formula": "Ba2AgAu3As4", "space_group": "P-4m2", "property": "band gap", "method": {"name": "HSE06, without phonons or spin–orbit coupling, but for the values that name the coupling", "program": "dft", "known_error": "In our tests HSE06 closed several narrow gaps, of up to 0.3 eV, and an optical one of 0.75 eV. A zero can also be false where the real crystal has a lower symmetry."}, "structure": {"cell": {"a": 4.711, "c": 10.486}, "sites": [["Ba", "2g", 0, 0.5, 0.2513], ["Ag", "1a", 0, 0, 0], ["Au", "1b", 0.5, 0.5, 0], ["Au", "2g", 0, 0.5, 0.6171], ["As", "1c", 0.5, 0.5, 0.5], ["As", "1d", 0, 0, 0.5], ["As", "2g", 0, 0.5, 0.8665]], "relaxed_in": "r²SCAN", "starting_structure": "a calculated one from the Alexandria database"}, "values": {"band_gap_eV": 0.0, "band_gap_with_spin_orbit_eV": 0.0}, "ground_state": {"method": "r²SCAN", "program": "dft", "energy_above_hull_meV_per_atom": 60, "band_gap_eV": 0.0, "band_gap_with_spin_orbit_eV": 0.0, "magnetic_order": "none"}, "notes_on_the_results": {"notes": ["When HSE06 is made self-consistent with spin–orbit coupling, there is still no gap."]}, "run_times": {"this_property": ["HSE06 single point with band energies (10 atoms, 64 k-points, bands at 6 k-points): 39 s on 16 vCPUs (AMD EPYC).", "r²SCAN+SOC single point with band energies (10 atoms, 128 k-points, with a search for the band edges over many further k-points): 40 s on 16 vCPUs (AMD EPYC).", "HSE06+SOC single point with band energies (10 atoms, 64 k-points, bands at 3 k-points): 2.9 min on 32 vCPUs (AMD EPYC).", "Together these used 1.9 vCPU-hours."]}}